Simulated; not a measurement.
{"formula": "Sr3Ge2B6O16", "space_group": "P-1", "property": "infrared spectrum", "method": {"name": "r²SCAN, from the harmonic vibrations at Γ and the Born charges", "program": "dft", "known_error": "In our tests of r²SCAN on 200 measured infrared and Raman lines of 41 crystals, half of the frequencies were within 1.6% and nine in ten within 7%, soft ones worst, but no intensity was compared with a measurement."}, "notes": ["By symmetry, the optical modes are 39Ag, seen in Raman spectra alone; and 39Au, seen in infrared spectra alone.", "Only a few kinds of bond are examined in naming a mode's motion, so it may also stretch others.", "The lines are at their harmonic, transverse frequencies. Stability away from Γ wasn't calculated. Intensities are areas, averaged over directions and for a mole of the formula as it's written. A relative one has the largest as 100, and is null where symmetry forbids the line. Only the main shares of the kinetic energy are given.", "The remaining notes are on the crystal's structure and ground state.", "The gap in r²SCAN is typically 20 to 30% too narrow, by our tests."], "values": {"infrared_active_lines": 39, "strongest_line_cm-1": 868, "its_intensity_km_per_mol": 4168, "total_intensity_km_per_mol": 21357, "highest_polar_longitudinal_frequency_cm-1": 1432, "lines": [{"frequency_cm-1": 83, "symmetry": "Ag", "relative_intensity": null, "raman_active": true, "kinetic_energy": "O 42%, Ge 36%, Sr 17%"}, {"frequency_cm-1": 86, "symmetry": "Au", "relative_intensity": 2, "raman_active": false, "kinetic_energy": "Sr 58%, O 36%"}, {"frequency_cm-1": 100, "symmetry": "Ag", "relative_intensity": null, "raman_active": true, "kinetic_energy": "Sr 91%"}, {"frequency_cm-1": 110, "symmetry": "Au", "relative_intensity": 2, "raman_active": false, "kinetic_energy": "Sr 85%"}, {"frequency_cm-1": 114, "symmetry": "Ag", "relative_intensity": null, "raman_active": true, "kinetic_energy": "Sr 55%, O 30%"}, {"frequency_cm-1": 117, "symmetry": "Au", "relative_intensity": 2, "raman_active": false, "kinetic_energy": "Sr 77%"}, {"frequency_cm-1": 130, "symmetry": "Au", "relative_intensity": 3, "raman_active": false, "kinetic_energy": "Sr 50%, O 27%, Ge 20%"}, {"frequency_cm-1": 138, "symmetry": "Ag", "relative_intensity": null, "raman_active": true, "kinetic_energy": "O 60%, Ge 26%"}, {"frequency_cm-1": 148, "symmetry": "Au", "relative_intensity": 5, "raman_active": false, "kinetic_energy": "Sr 55%, O 34%"}, {"frequency_cm-1": 149, "symmetry": "Au", "relative_intensity": 3, "raman_active": false, "kinetic_energy": "O 48%, Sr 40%"}, {"frequency_cm-1": 155, "symmetry": "Ag", "relative_intensity": null, "raman_active": true, "kinetic_energy": "Sr 69%, O 21%"}, {"frequency_cm-1": 158, "symmetry": "Au", "relative_intensity": 4, "raman_active": false, "kinetic_energy": "Sr 59%, O 36%"}, {"frequency_cm-1": 164, "symmetry": "Ag", "relative_intensity": null, "raman_active": true, "kinetic_energy": "O 75%", "motion": "bends B₆O₁₆ groups"}, {"frequency_cm-1": 168, "symmetry": "Ag", "relative_intensity": null, "raman_active": true, "kinetic_energy": "Sr 36%, O 32%, Ge 28%"}, {"frequency_cm-1": 191, "symmetry": "Ag", "relative_intensity": null, "raman_active": true, "kinetic_energy": "O 82%"}, {"frequency_cm-1": 199, "symmetry": "Au", "relative_intensity": 2, "raman_active": false, "kinetic_energy": "O 50%, Sr 36%"}, {"frequency_cm-1": 213, "symmetry": "Ag", "relative_intensity": null, "raman_active": true, "kinetic_energy": "O 76%"}, {"frequency_cm-1": 228, "symmetry": "Ag", "relative_intensity": null, "raman_active": true, "kinetic_energy": "O 72%, Ge 21%", "motion": "bends B₆O₁₆ groups"}, {"frequency_cm-1": 242, "symmetry": "Au", "relative_intensity": 4, "raman_active": false, "kinetic_energy": "O 78%", "motion": "bends B₆O₁₆ groups"}, {"frequency_cm-1": 249, "symmetry": "Au", "relative_intensity": 5, "raman_active": false, "kinetic_energy": "O 78%", "motion": "bends B₆O₁₆ groups"}, {"frequency_cm-1": 257, "symmetry": "Au", "relative_intensity": 5, "raman_active": false, "kinetic_energy": "O 82%", "motion": "bends B₆O₁₆ groups"}, {"frequency_cm-1": 267, "symmetry": "Ag", "relative_intensity": null, "raman_active": true, "kinetic_energy": "O 81%", "motion": "bends B₆O₁₆ groups"}, {"frequency_cm-1": 268, "symmetry": "Au", "relative_intensity": 3, "raman_active": false, "kinetic_energy": "O 69%, Ge 23%", "motion": "bends B₆O₁₆ groups"}, {"frequency_cm-1": 279, "symmetry": "Ag", "relative_intensity": null, "raman_active": true, "kinetic_energy": "O 77%, Ge 16%", "motion": "bends B₆O₁₆ groups"}, {"frequency_cm-1": 298, "symmetry": "Au", "relative_intensity": 4, "raman_active": false, "kinetic_energy": "O 84%", "motion": "bends B₆O₁₆ groups"}, {"frequency_cm-1": 304, "symmetry": "Ag", "relative_intensity": null, "raman_active": true, "kinetic_energy": "O 76%", "motion": "bends B₆O₁₆ groups"}, {"frequency_cm-1": 310, "symmetry": "Au", "relative_intensity": 10, "raman_active": false, "kinetic_energy": "O 62%, Ge 32%"}, {"frequency_cm-1": 327, "symmetry": "Ag", "relative_intensity": null, "raman_active": true, "kinetic_energy": "O 76%, Ge 16%", "motion": "bends B₆O₁₆ groups"}, {"frequency_cm-1": 329, "symmetry": "Au", "relative_intensity": 5, "raman_active": false, "kinetic_energy": "O 65%, Ge 23%", "motion": "bends B₆O₁₆ groups"}, {"frequency_cm-1": 340, "symmetry": "Ag", "relative_intensity": null, "raman_active": true, "kinetic_energy": "O 70%, Ge 17%", "motion": "bends B₆O₁₆ groups"}, {"frequency_cm-1": 359, "symmetry": "Au", "relative_intensity": 1, "raman_active": false, "kinetic_energy": "O 88%", "motion": "bends B₆O₁₆ groups"}, {"frequency_cm-1": 384, "symmetry": "Ag", "relative_intensity": null, "raman_active": true, "kinetic_energy": "O 82%", "motion": "bends B₆O₁₆ groups"}, {"frequency_cm-1": 398, "symmetry": "Ag", "relative_intensity": null, "raman_active": true, "kinetic_energy": "O 91%", "motion": "bends B₆O₁₆ groups"}, {"frequency_cm-1": 413, "symmetry": "Au", "relative_intensity": 0, "raman_active": false, "kinetic_energy": "O 92%", "motion": "bends B₆O₁₆ groups"}, {"frequency_cm-1": 417, "symmetry": "Ag", "relative_intensity": null, "raman_active": true, "kinetic_energy": "O 74%", "motion": "bends B₆O₁₆ groups"}, {"frequency_cm-1": 430, "symmetry": "Au", "relative_intensity": 1, "raman_active": false, "kinetic_energy": "O 85%", "motion": "bends B₆O₁₆ groups"}, {"frequency_cm-1": 477, "symmetry": "Ag", "relative_intensity": null, "raman_active": true, "kinetic_energy": "O 89%", "motion": "bends B₆O₁₆ groups"}, {"frequency_cm-1": 486, "symmetry": "Au", "relative_intensity": 5, "raman_active": false, "kinetic_energy": "O 75%, B 15%", "motion": "bends B₆O₁₆ groups"}, {"frequency_cm-1": 525, "symmetry": "Au", "relative_intensity": 2, "raman_active": false, "kinetic_energy": "O 87%", "motion": "bends B₆O₁₆ groups"}, {"frequency_cm-1": 532, "symmetry": "Ag", "relative_intensity": null, "raman_active": true, "kinetic_energy": "O 88%", "motion": "bends B₆O₁₆ groups"}, {"frequency_cm-1": 553, "symmetry": "Ag", "relative_intensity": null, "raman_active": true, "kinetic_energy": "O 82%", "motion": "bends B₆O₁₆ groups"}, {"frequency_cm-1": 564, "symmetry": "Au", "relative_intensity": 0, "raman_active": false, "kinetic_energy": "O 88%", "motion": "bends B₆O₁₆ groups"}, {"frequency_cm-1": 594, "symmetry": "Ag", "relative_intensity": null, "raman_active": true, "kinetic_energy": "O 81%", "motion": "bends B₆O₁₆ groups"}, {"frequency_cm-1": 599, "symmetry": "Au", "relative_intensity": 9, "raman_active": false, "kinetic_energy": "O 75%, B 23%", "motion": "bends B₆O₁₆ groups"}, {"frequency_cm-1": 617, "symmetry": "Au", "relative_intensity": 6, "raman_active": false, "kinetic_energy": "O 81%, B 16%", "motion": "bends B₆O₁₆ groups"}, {"frequency_cm-1": 629, "symmetry": "Ag", "relative_intensity": null, "raman_active": true, "kinetic_energy": "O 83%, B 16%", "motion": "bends B₆O₁₆ groups"}, {"frequency_cm-1": 664, "symmetry": "Ag", "relative_intensity": null, "raman_active": true, "kinetic_energy": "O 95%", "motion": "bends B₆O₁₆ groups"}, {"frequency_cm-1": 671, "symmetry": "Au", "relative_intensity": 2, "raman_active": false, "kinetic_energy": "O 93%", "motion": "bends B₆O₁₆ groups"}, {"frequency_cm-1": 680, "symmetry": "Au", "relative_intensity": 3, "raman_active": false, "kinetic_energy": "O 50%, B 46%", "motion": "bends B₆O₁₆ groups"}, {"frequency_cm-1": 730, "symmetry": "Ag", "relative_intensity": null, "raman_active": true, "kinetic_energy": "O 65%, B 30%", "motion": "bends B₆O₁₆ groups"}, {"frequency_cm-1": 754, "symmetry": "Au", "relative_intensity": 17, "raman_active": false, "kinetic_energy": "O 53%, B 45%", "motion": "bends B₆O₁₆ groups"}, {"frequency_cm-1": 754, "symmetry": "Ag", "relative_intensity": null, "raman_active": true, "kinetic_energy": "O 65%, B 24%", "motion": "bends B₆O₁₆ groups"}, {"frequency_cm-1": 757, "symmetry": "Ag", "relative_intensity": null, "raman_active": true, "kinetic_energy": "B 61%, O 37%", "motion": "bends B₆O₁₆ groups"}, {"frequency_cm-1": 768, "symmetry": "Au", "relative_intensity": 3, "raman_active": false, "kinetic_energy": "O 74%", "motion": "bends B₆O₁₆ groups"}, {"frequency_cm-1": 779, "symmetry": "Au", "relative_intensity": 6, "raman_active": false, "kinetic_energy": "O 75%, B 17%", "motion": "bends B₆O₁₆ groups"}, {"frequency_cm-1": 789, "symmetry": "Ag", "relative_intensity": null, "raman_active": true, "kinetic_energy": "O 83%", "motion": "bends B₆O₁₆ groups"}, {"frequency_cm-1": 824, "symmetry": "Ag", "relative_intensity": null, "raman_active": true, "kinetic_energy": "O 81%", "motion": "bends B₆O₁₆ groups"}, {"frequency_cm-1": 831, "symmetry": "Au", "relative_intensity": 23, "raman_active": false, "kinetic_energy": "O 73%, B 24%", "motion": "stretches B–O"}, {"frequency_cm-1": 856, "symmetry": "Ag", "relative_intensity": null, "raman_active": true, "kinetic_energy": "O 65%, B 32%", "motion": "stretches B–O"}, {"frequency_cm-1": 857, "symmetry": "Au", "relative_intensity": 25, "raman_active": false, "kinetic_energy": "O 76%, B 18%", "motion": "stretches B–O"}, {"frequency_cm-1": 868, "symmetry": "Au", "relative_intensity": 100, "raman_active": false, "kinetic_energy": "B 66%, O 34%", "motion": "stretches B–O"}, {"frequency_cm-1": 874, "symmetry": "Ag", "relative_intensity": null, "raman_active": true, "kinetic_energy": "B 63%, O 36%", "motion": "stretches B–O"}, {"frequency_cm-1": 882, "symmetry": "Ag", "relative_intensity": null, "raman_active": true, "kinetic_energy": "B 75%, O 25%", "motion": "stretches B–O"}, {"frequency_cm-1": 890, "symmetry": "Au", "relative_intensity": 7, "raman_active": false, "kinetic_energy": "B 68%, O 31%", "motion": "stretches B–O"}, {"frequency_cm-1": 894, "symmetry": "Ag", "relative_intensity": null, "raman_active": true, "kinetic_energy": "B 71%, O 29%", "motion": "stretches B–O antisymmetrically"}, {"frequency_cm-1": 916, "symmetry": "Au", "relative_intensity": 69, "raman_active": false, "kinetic_energy": "B 64%, O 35%", "motion": "stretches B–O"}, {"frequency_cm-1": 950, "symmetry": "Ag", "relative_intensity": null, "raman_active": true, "kinetic_energy": "O 73%, B 27%", "motion": "stretches B–O"}, {"frequency_cm-1": 978, "symmetry": "Au", "relative_intensity": 4, "raman_active": false, "kinetic_energy": "B 51%, O 49%", "motion": "stretches B–O"}, {"frequency_cm-1": 997, "symmetry": "Ag", "relative_intensity": null, "raman_active": true, "kinetic_energy": "O 60%, B 39%", "motion": "stretches B–O"}, {"frequency_cm-1": 1005, "symmetry": "Au", "relative_intensity": 55, "raman_active": false, "kinetic_energy": "B 56%, O 44%", "motion": "stretches B–O"}, {"frequency_cm-1": 1033, "symmetry": "Au", "relative_intensity": 10, "raman_active": false, "kinetic_energy": "O 77%, B 22%", "motion": "stretches B–O"}, {"frequency_cm-1": 1070, "symmetry": "Au", "relative_intensity": 20, "raman_active": false, "kinetic_energy": "B 67%, O 33%", "motion": "stretches B–O"}, {"frequency_cm-1": 1076, "symmetry": "Ag", "relative_intensity": null, "raman_active": true, "kinetic_energy": "B 54%, O 46%", "motion": "stretches B–O"}, {"frequency_cm-1": 1095, "symmetry": "Ag", "relative_intensity": null, "raman_active": true, "kinetic_energy": "B 66%, O 34%", "motion": "stretches B–O"}, {"frequency_cm-1": 1252, "symmetry": "Ag", "relative_intensity": null, "raman_active": true, "kinetic_energy": "B 68%, O 32%", "motion": "stretches B–O"}, {"frequency_cm-1": 1270, "symmetry": "Au", "relative_intensity": 30, "raman_active": false, "kinetic_energy": "B 70%, O 30%", "motion": "stretches B–O"}, {"frequency_cm-1": 1372, "symmetry": "Ag", "relative_intensity": null, "raman_active": true, "kinetic_energy": "B 72%, O 28%", "motion": "stretches B–O"}, {"frequency_cm-1": 1372, "symmetry": "Au", "relative_intensity": 54, "raman_active": false, "kinetic_energy": "B 73%, O 27%", "motion": "stretches B–O"}]}, "structure": {"cell": {"a": 5.005, "b": 7.343, "c": 8.483, "alpha": 76.49, "beta": 77.2, "gamma": 89.74}, "sites": [["Sr", "1a", 0, 0, 0], ["Sr", "2i", 0.0967, 0.593, 0.7575], ["Ge", "2i", 0.2991, 0.1856, 0.553], ["B", "2i", 0.2707, 0.7422, 0.3042], ["B", "2i", 0.46, 0.3117, 0.9606], ["B", "2i", 0.4611, 0.0903, 0.2409], ["O", "2i", 0.0293, 0.3074, 0.6406], ["O", "2i", 0.1869, 0.3216, 0.9883], ["O", "2i", 0.266, 0.1827, 0.3535], ["O", "2i", 0.2935, 0.9639, 0.6885], ["O", "2i", 0.3312, 0.9347, 0.2043], ["O", "2i", 0.3748, 0.6112, 0.1974], ["O", "2i", 0.3871, 0.704, 0.454], ["O", "2i", 0.409, 0.7719, 0.9147]], "relaxed_in": "r²SCAN", "starting_structure": "a measured one from the Crystallography Open Database"}, "ground_state": {"method": "r²SCAN", "program": "dft", "energy_above_hull_meV_per_atom": 0, "magnetic_order": "none"}, "notes_on_the_results": {"notes": ["The Born charges, as means over directions and each element's atoms, are 2.57 for Sr, 3.16 for Ge, 2.38 for B and −1.77 for O. A line's dipole needn't follow from the mean Born charges, since their principal values run from 0.92 to 2.88 for B and from −2.80 to −1.02 for O."]}, "run_times": {"this_property": ["r²SCAN DFPT Γ-point phonons, permittivity and Born charges with their ground state (27 atoms, 36 k-points, further k-points of its own for the field's response): 73 s on 16 vCPUs (AMD EPYC)."]}}